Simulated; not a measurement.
{"formula": "Mo2Sb2O11", "space_group": "R-3m", "property": "Seebeck coefficient against doping and temperature", "of": {"carriers": "electrons"}, "method": {"name": "Boltzmann equation at a constant relaxation time, on r²SCAN's bands with spin–orbit coupling and without rVV10", "program": "The DFT code and BoltzTraP2 26.3.1", "known_error": "In our only tests with gaps over 1 eV in r²SCAN, on three oxides and TiCoSb, whose gaps reach 2.2 eV, it fell short of all 14 measured coefficients, typically by a third. Our checks add no k-points between the lines that a note describes, so a value can occasionally be off by several times what they show, above all where many bands cross near an edge, as in a supercell."}, "notes": ["Each mass is that of one parabolic band with as many electrons and the same conductivity or Seebeck coefficient.", "While one sign of carrier conducts, the coefficient depends on how the relaxation time changes with energy, and not on its length. The second set of values has scattering in proportion to the density of states, which in doped crystals missed measurements by more, nearly always falling short, and sometimes had the wrong sign.", "Doping only moves the Fermi level in the static crystal's bands, which is crude at 10²¹ per cm³. Phonon drag and polarons are left out, and whether the crystal can be so doped or so heated isn't calculated.", "The remaining notes are on the crystal's structure and ground state.", "The gap in r²SCAN+rVV10 is typically 20 to 30% too narrow, by our tests."], "caution": "Some of these results are doubtful; see the notes after them.", "structure": {"cell": {"a": 5.604, "c": 24.797}, "sites": [["Mo", "6c", 0, 0, 0.3858], ["Sb", "6c", 0, 0, 0.1273], ["O", "6c", 0, 0, 0.3174], ["O", "9d", 0.5, 0, 0.5], ["O", "18h", 0.1592, 0.8408, 0.0756]], "relaxed_in": "r²SCAN+rVV10", "starting_structure": "a calculated one from the Open Quantum Materials Database"}, "values": {"net_doping_per_cm3": [1e+18, 1e+19, 1e+20, 1e+21], "seebeck_coefficient_microvolt_per_K": {"300 K": [-549, -351, -156, -69], "600 K": [-642, -444, -252, -112], "900 K": [-707, -509, -314, -141]}, "seebeck_coefficient_with_scattering_by_density_of_states_microvolt_per_K": {"300 K": [-533, -334, -135, 41], "600 K": [-590, -391, -193, -15], "900 K": [-641, -443, -246, -66]}, "seebeck_coefficient_by_axis_microvolt_per_K": {"a": {"300 K": [-549, -350, -155, -61], "600 K": [-637, -439, -247, -106], "900 K": [-702, -504, -309, -138]}, "c": {"300 K": [-784, -585, -387, -183], "600 K": [-842, -643, -437, -193], "900 K": [-811, -612, -410, -188]}}, "conductivity_over_relaxation_time_1e18_per_ohm_m_s": {"300 K": [0.026, 0.26, 2.5, 14], "600 K": [0.02, 0.19, 1.8, 12], "900 K": [0.014, 0.14, 1.3, 10]}, "conductivity_over_relaxation_time_by_axis_1e18_per_ohm_m_s": {"a": {"300 K": [0.04, 0.39, 3.7, 20], "600 K": [0.029, 0.28, 2.7, 17], "900 K": [0.02, 0.2, 1.9, 14]}, "c": {"300 K": [0.00024, 0.0025, 0.035, 2.8], "600 K": [0.0013, 0.013, 0.15, 2.7], "900 K": [0.0019, 0.019, 0.2, 2.3]}}, "fermi_level_above_the_conduction_band_bottom_eV": {"300 K": [-0.11, -0.05, 0.02, 0.17], "600 K": [-0.28, -0.16, -0.03, 0.13], "900 K": [-0.48, -0.3, -0.12, 0.09]}, "conductivity_mass_in_electron_masses": {"300 K": [1.1, 1.1, 1.1, 2.0], "600 K": [1.4, 1.5, 1.5, 2.3], "900 K": [2.0, 2.0, 2.1, 2.7]}, "seebeck_mass_in_electron_masses": {"300 K": [1.5, 1.5, 1.4, 2.4], "600 K": [1.6, 1.6, 1.6, 2.1], "900 K": [1.7, 1.7, 1.8, 1.9]}, "highest_power_factor_over_relaxation_time_1e10_W_per_m_K2_s": {"300 K": 6.6, "600 K": 16, "900 K": 21}, "doping_at_that_power_factor_per_cm3": {"300 K": 1e+21, "600 K": 9e+20, "900 K": 7e+20}, "seebeck_coefficient_at_that_power_factor_microvolt_per_K": {"300 K": -69, "600 K": -117, "900 K": -170}, "with_a_coefficient_of_at_least_100_microvolt_per_K": {"highest_power_factor_over_relaxation_time_1e10_W_per_m_K2_s": {"300 K": 6.2}, "doping_at_that_power_factor_per_cm3": {"300 K": 8e+19}, "seebeck_coefficient_at_that_power_factor_microvolt_per_K": {"300 K": -172}}, "gap_of_these_bands_eV": 2.82}, "ground_state": {"method": "r²SCAN+rVV10", "program": "dft", "energy_above_hull_meV_per_atom": 69, "magnetic_order": "none"}, "notes_on_the_results": {"notes": ["The bands have a gap of 2.82 eV, against a gap of 2.81 eV without spin–orbit coupling.", "Within 0.3 eV of their bottom, the conduction bands have minima at Γ (one valley) and at the zone-boundary point k = (0.5, 0, 0.5) (3 valleys, 0.17 eV higher). Here k is in the reciprocal axes of the conventional cell. Valleys with a barrier of under 15 meV between them count as one. Where two bands cross, the interpolation can make the crossing look like a valley.", "The sums count the calculated bands' states within 1.2 eV of the band edges, with BoltzTraP2's limit on the Fermi function's argument (fd._FD_XMAX) set to 60. For the second set, our script finds the mean squared velocity at each energy in bins of 0.005 meV, on up to eight randomly shifted k-meshes.", "BoltzTraP2 interpolated the bands from 269 k-points that symmetry leaves distinct, and misses further points near the edges by about 1 meV. The crystal's lattice planes lie up to 8.3 Å apart, so each k-point near a band edge was put on a line of 16 across the zone, at right angles to those planes. As a check, the sums were repeated with lines of half as many, and with a Fourier series that is smoother from one line to the next, each time with other random shifts. That changes the given tables of Seebeck coefficients and conductivities by 1% or less, with a coefficient's size taken as at least 86 μV/K and at most 500.", "The values without an axis are for grains of all orientations side by side. It can conduct under 5% as well along c as it does at best, so the coefficient there is of little use.", "The highest power factor is sought among the dopings of 10¹⁷ to 10²¹ per cm³ that give the coefficient the carriers' own sign, and leave the Fermi level within 0.5 eV of the gap. At 300 K it is still rising at one of those limits. At 300 K its coefficient is under 100 μV/K in size, so the carriers' own conduction of heat would leave a poor thermoelectric."]}, "run_times": {"this_property": ["r²SCAN single point, 2 runs (15 atoms): 9 s (49 k-points) and 15 s (196 k-points) on 4 vCPUs (AMD EPYC).", "r²SCAN single point with band energies, 2 runs (15 atoms, 49 k-points): 8 s (bands at 8 k-points) and 11 s (bands at 35 k-points) on 4 vCPUs (AMD EPYC).", "r²SCAN+SOC single point with band energies, 3 runs (15 atoms, 49 k-points): from 14 s (bands at 28 k-points) to 30 s (bands at 109 k-points) on 16 vCPUs (Intel Xeon), summing to 59 s.", "r²SCAN+SOC single point with band energies (15 atoms, 49 k-points, bands at 154 k-points): 73 s on 16 vCPUs (Intel Xeon).", "BoltzTraP2, band interpolation and Boltzmann transport, 3 runs (15 atoms, 14 bands): from 22 s (149 irreducible k-points) to 27 s (269 irreducible k-points) on 4 vCPUs (AMD EPYC), summing to 73 s.", "BoltzTraP2, band interpolation and search for valleys (15 atoms, 14 bands, 121 irreducible k-points): 3 s on 4 vCPUs (AMD EPYC).", "Together these used 43 vCPU-minutes."]}}